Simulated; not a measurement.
{"material": "amorphous Ta₆₉Ti₂₁Zr₁₀", "nominal_atomic_percent": {"Ta": 69.0, "Ti": 21.0, "Zr": 10.0}, "how_its_cells_were_made": "The learned potential PET-MAD-S 1.6 cooled 6 melts of about 100 atoms (starting temperature 2500 to 2800 K) at 19 to 200 K/ps, with its pressure corrected to DFT's, to 45% of their starting temperature, and then to 300 K in a few ps. VASP, in r²SCAN at one k-point, without spin, then relaxed each glass's atoms and volume at 0 K. So fast a quench leaves more disorder than a real glass has, and the composition may really crystallise or unmix.", "cell": "Number 1 of 4. One cell's values scatter about the glass's.", "atoms_in_the_cell": {"Ta": 68, "Ti": 21, "Zr": 10}, "structure": {"method": "A learned potential's quench, relaxed in r²SCAN by VASP.", "cubic_cell_side_angstrom": 12.282, "positions_angstrom": {"Ta": [[0.93, 3.47, 11.92], [9.86, 0.2, 11.61], [11.8, 11.03, 6.45], [6.34, 5.69, 11.68], [2.79, 9.72, 9.38], [3.61, 4.76, 6.82], [12.13, 5.82, 4.22], [2.74, 4.17, 1.94], [7.9, 1.75, 0.72], [2.05, 3.95, 4.65], [1.54, 2.75, 7.55], [2.7, 7.43, 7.76], [2.55, 8.94, 12.2], [0.93, 5.45, 6.79], [7.57, 0.1, 9.93], [10.24, 2.02, 2.25], [8.76, 2.36, 5.53], [5.69, 0.79, 2.16], [11.73, 3.08, 4.94], [1.71, 6.12, 12.18], [9.99, 9.01, 6.99], [5.21, 1.02, 11.5], [5.29, 5.69, 8.91], [3.58, 11.87, 3.79], [5.76, 3.33, 5.8], [1.35, 0.81, 5.61], [4.35, 10.96, 0.97], [7.38, 9.19, 5.56], [10.05, 10.12, 4.43], [8.81, 4.4, 0.73], [10.92, 0.48, 4.51], [5.51, 6.72, 6.22], [3.88, 4.18, 11.49], [10.54, 6.49, 1.89], [1.26, 12.05, 8.42], [8.42, 0.05, 3.24], [11.93, 1.27, 9.94], [10.39, 11.33, 8.9], [9.64, 4.48, 3.61], [0.92, 10.77, 4.07], [5.74, 11.18, 6.99], [11.93, 8.68, 2.98], [4.12, 12.27, 8.96], [5.73, 7.8, 3.54], [10.93, 11.36, 1.84], [2.41, 2.08, 10.2], [5.54, 3.57, 1.22], [7.57, 5.43, 5.07], [0.18, 0.9, 0.3], [3.13, 1.5, 0.97], [8.8, 7.13, 12.07], [7.82, 9.93, 8.46], [0.05, 10.66, 10.89], [3.2, 9.17, 2.81], [7.31, 6.04, 2.19], [7.42, 4.27, 7.73], [7.17, 3.01, 3.27], [2.12, 5.03, 9.5], [8.8, 11.87, 6.52], [8.15, 7.06, 7.47], [9.31, 2.18, 8.67], [10.1, 8.25, 9.75], [4.89, 5.06, 3.76], [6.23, 0.63, 4.92], [11.73, 3.95, 9.09], [11.29, 5.69, 11.37], [10.39, 2.97, 11.48], [2.56, 11.83, 11.2]], "Ti": [[11.36, 6.68, 8.26], [8.93, 9.94, 11.21], [4.24, 6.43, 1.28], [1.54, 6.78, 2.33], [6.77, 1.4, 7.58], [0.15, 8.27, 5.72], [5.2, 8.76, 8.01], [1.44, 10.93, 1.41], [7.08, 7.64, 9.92], [4.44, 9.47, 5.28], [3.89, 1.17, 6.47], [11.23, 1.42, 7.16], [0.26, 9.25, 8.29], [2.43, 10.4, 6.61], [12.03, 4.18, 1.92], [9.0, 5.3, 9.81], [9.59, 7.32, 4.64], [6.17, 10.51, 3.3], [4.08, 2.35, 3.78], [3.95, 7.23, 10.57], [0.97, 7.59, 10.12]], "Zr": [[8.76, 8.98, 2.21], [6.06, 8.43, 0.63], [5.47, 10.22, 10.55], [7.32, 11.25, 0.56], [10.12, 4.87, 6.65], [4.72, 2.92, 8.92], [11.63, 8.54, 0.24], [1.0, 1.46, 2.88], [7.25, 3.08, 10.58], [2.79, 6.99, 4.83]]}}, "density": {"method": "The volume that VASP's r²SCAN gave after the learned potential's quench.", "known_error": "Against 31 measured amorphous metals it was 3% high on average, and its root-mean-square error in a change was 9%.", "g_per_cm3": 12.7}, "resistivity": {"method": "Calculated by the Kubo–Greenwood formula, in r²SCAN without spin, by our plane-wave PAW DFT code, at 500 eV on a shifted 3×3×3 mesh. The formula's delta function is broadened to a half-width of 0.1 eV at 1/e of its height. The conductivity is averaged over the axes. The structure is VASP's relaxed one, with no thermal motion, so the temperature enters only by the Fermi function. Spin–orbit coupling, localisation beyond the cell, and a real sample's impurities, voids and surfaces are left out.", "known_error": "It narrowly missed our bar on 93 measured amorphous metals with under 40% of Mn, Fe and Co. It was about 10% low on average, and the root-mean-square error of the logarithm was 26% (32% among films), against 53% for one constant. By a split made afterwards, the 71 that are based on transition metals give 21% against 28%, with 83% of clearly different pairs in the right order, where our bar is 85%. All ten that measure over 300 µΩ cm came out at 0.4 to 0.7 of that. Only one of the 93 held nitrogen, and none was a boride or phosphide of an early transition metal.", "cautions": ["Some of these results are doubtful; see the notes after them."], "at_300_k_microohm_cm": 152.0, "at_other_broadenings_microohm_cm": {"0.05 eV": 157.0, "0.2 eV": 145.0, "0.4 eV": 139.0}, "notes_on_the_results": {"cautions": ["In this cell, Bragg reflections are stronger than in most of our glasses, and such partial order can lower the resistivity.", "In this cell, the program found no broadening at which the conductivity is level at 300 K.", "Among the checked alloys that were calculated at 100 to 200 µΩ cm, one constant did as well as this method (22%), so a small difference from another such alloy may not be real."]}}, "density_of_states": {"method": "Our sums over the same levels, in r²SCAN without spin, by our plane-wave PAW DFT code, each broadened by exp(−x²/s²) with s = 0.15 eV, and counting both spins.", "known_error": "It wasn't checked against measurements. A measured Sommerfeld coefficient is larger than the bare one, by the electrons' coupling to vibrations and spins.", "at_the_fermi_level_per_ev_and_atom": 0.98}, "run_times": ["r²SCAN ground state and Kubo–Greenwood sums in our DFT code (99 atoms): 545 s on 16 vCPUs (AMD EPYC)."]}